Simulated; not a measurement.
{"formula": "MnFe6Ge6", "space_group": "P6/mmm", "property": "vacancy", "of": {"defect": "Mn vacancy", "charge": 0}, "method": {"name": "r²SCAN supercell, relaxed in a fixed cell", "program": "dft", "known_error": "In 25 pure metals the vacancy's energy was 0.3 eV from the measured one on average and up to 1.1 eV off; no alloy or metallic compound was checked, and of magnetic compounds only two oxides, whose O vacancies were 0.3 and 0.9 eV too high."}, "notes": ["It is in a ferromagnetic supercell of 52 atoms that repeats every 9.5 Å.", "In the compound the chemical potential of Mn is at most its element's, and wherever it is lower, the vacancy costs less by as much.", "The remaining notes are on the crystal's structure and ground state.", "r²SCAN puts the magnetic metals Cr, Fe and Co too low in energy beside many of their compounds, so one that has been made can seem unstable, most of all where that element is among its competing phases.", "r²SCAN can give a metal moments that are too large, or that the real one lacks, and can choose the wrong order."], "values": {"formation_energy_with_its_atom_put_in_its_element_eV": 0.61, "the_same_with_no_atom_moved_eV": 0.79, "element_as": "antiferromagnetic δ-Mn (space group Im-3m, lower in r²SCAN than its usual form)", "change_of_net_moment_muB": -4.4}, "structure": {"cell": {"a": 5.012, "c": 8.121}, "sites": [["Mn", "1a", 0, 0, 0], ["Fe", "6i", 0.5, 0, 0.2484], ["Ge", "2c", "1/3", "2/3", 0], ["Ge", "2d", "1/3", "2/3", 0.5], ["Ge", "2e", 0, 0, 0.3383]], "relaxed_in": "r²SCAN", "starting_structure": "a calculated one, made by putting other elements into a structure from the Materials Project or the Crystallography Open Database and relaxing it with the learned potential PET-OMat"}, "ground_state": {"method": "r²SCAN", "program": "dft", "energy_above_hull_meV_per_atom": 37, "magnetic_order": "ferromagnetic"}, "notes_on_the_results": {"notes": ["Relaxing moves the nearest atoms: 8 Ge by 0.08 Å inwards on average; 12 Fe by 0.02 Å outwards.", "A learned potential (PET-OMat) gave DFT its first guess, and found no other low minimum by pushing the atoms around this vacancy."]}, "run_times": {"this_property": ["The learned potential PET-OMat, relaxations of a supercell with a vacancy (51 atoms, 1 defect position): 33 s on 16 vCPUs (AMD EPYC).", "r²SCAN relaxation in a fixed cell, 2 runs (3×3×3 k-mesh, spin-polarised, 4 steps): 43 s (51 atoms) and 45 s (52 atoms) on 16 vCPUs (AMD EPYC).", "r²SCAN single point, 2 runs (13 atoms, spin-polarised): 14 s (108 k-points) and 72 s (864 k-points) on 4 vCPUs.", "r²SCAN single point, 2 runs (51 atoms, spin-polarised): 32 s (3×3×3 k-mesh) and 2.9 min (6×6×6 k-mesh) on 16 vCPUs (AMD EPYC).", "Together these used 93 vCPU-minutes.", "Its runs, timed or not, include those on the perfect crystal, but not any shared ones behind its element's energy."]}}